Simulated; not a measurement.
{"series": "Ag in conducting nitrides, on a metal's site", "what_changes": "the host", "about": "These values are gathered from the members' own records, and the series may have further members that aren't given here. A pair of members is compared in the methods that have both. The methods disagree on it if two put it in opposite orders, each by more than any stated margin, and it's otherwise too close to tell if one is within that margin. Signs are counted likewise. A percentage is null where the mean size is within the margin. Agreement between methods doesn't show that they're right.", "quantities": [{"quantity": "the solution energy from the guest's element, with the replaced atom going to its own pure element, in eV", "methods_and_checks": ["Calculated in the DFT code at 0 K, at r²SCAN's structures, which began from a learned potential's search. The other methods are single points. These solution energies haven't been checked against measurements."], "members": [{"member": "TiN (Ti site)", "r²SCAN": 6.69, "PBEsol": 6.93, "RPBE": 6.42, "optB86b-vdW": 6.79}, {"member": "Ti₂AlN (Al site)", "r²SCAN": 1.23, "PBEsol": 0.98, "RPBE": 1.06, "optB86b-vdW": 1.05}, {"member": "Ti₂AlN (Ti site)", "r²SCAN": 3.39, "PBEsol": 3.36, "RPBE": 3.13, "optB86b-vdW": 3.29}, {"member": "Ti₂N (Ti site)", "r²SCAN": 4.25, "PBEsol": 4.17, "RPBE": 3.98, "optB86b-vdW": 4.12}, {"member": "ordered TiAlN₂ (Al site)", "r²SCAN": 5.31, "PBEsol": 5.39, "RPBE": 5.04, "optB86b-vdW": 5.34}, {"member": "ordered TiAlN₂ (Ti site)", "r²SCAN": 6.48, "PBEsol": 6.64, "RPBE": 6.14, "optB86b-vdW": 6.54}, {"member": "ordered Ti₂CN (Ti site)", "r²SCAN": 7.34, "PBEsol": 7.4, "RPBE": 7.01, "optB86b-vdW": 7.3}, {"member": "V₂N (V site)", "r²SCAN": 4.37, "PBEsol": 4.31, "RPBE": 4.14, "optB86b-vdW": 4.24}, {"member": "hexagonal VN (V site)", "r²SCAN": 7.05, "PBEsol": 6.82, "RPBE": 6.58, "optB86b-vdW": 6.79}, {"member": "ZrN (Zr site)", "r²SCAN": 4.82, "PBEsol": 5.33, "RPBE": 4.77, "optB86b-vdW": 5.13}, {"member": "Nb₂N (Nb site)", "r²SCAN": 3.29, "PBEsol": 3.32, "RPBE": 3.18, "optB86b-vdW": 3.26}, {"member": "Nb₄N₃ (Nb site)", "r²SCAN": 3.33, "PBEsol": 3.64, "RPBE": 3.28, "optB86b-vdW": 3.47}, {"member": "hexagonal NbN (Nb site)", "r²SCAN": 5.14, "PBEsol": 4.92, "RPBE": 4.77, "optB86b-vdW": 4.94}, {"member": "orthorhombic MoN (Mo site)", "note": "Its own record lists a doubt.", "r²SCAN": 3.74, "PBEsol": 3.76, "RPBE": 3.54, "optB86b-vdW": 3.72}, {"member": "tetragonal Mo₂N (Mo site)", "note": "Its own record lists a doubt.", "r²SCAN": 1.4, "PBEsol": 1.66, "RPBE": 1.4, "optB86b-vdW": 1.55}, {"member": "HfN (Hf site)", "r²SCAN": 4.27, "PBEsol": 4.83, "RPBE": 4.15}, {"member": "Ta₂N (Ta site)", "r²SCAN": 3.38, "PBEsol": 3.35, "RPBE": 3.19, "optB86b-vdW": 3.29}, {"member": "Ta₄N₅ (Ta site)", "r²SCAN": 5.07, "PBEsol": 5.58, "RPBE": 4.99, "optB86b-vdW": 5.39}, {"member": "Ta₅N₆ (Ta site)", "note": "Its own record lists a doubt.", "PBEsol": 4.12, "RPBE": 3.59, "optB86b-vdW": 3.95}, {"member": "ordered Ta₄N₃ (Ta site)", "note": "Its own record lists a doubt.", "r²SCAN": 2.71, "PBEsol": 3.11, "RPBE": 2.67, "optB86b-vdW": 2.91}, {"member": "ordered TiTaN₂ (Ta site)", "r²SCAN": 3.93, "PBEsol": 4.82, "RPBE": 4.11, "optB86b-vdW": 4.53}, {"member": "ordered TiTaN₂ (Ti site)", "r²SCAN": 5.47, "PBEsol": 5.94, "RPBE": 5.39, "optB86b-vdW": 5.77}, {"member": "ε-TaN (Ta site)", "note": "Its own record lists a doubt.", "r²SCAN": 4.73, "PBEsol": 4.45, "RPBE": 4.32, "optB86b-vdW": 4.45}, {"member": "θ-TaN (Ta site)", "r²SCAN": 5.36, "PBEsol": 5.06, "RPBE": 4.9, "optB86b-vdW": 5.08}, {"member": "NbO-type WN (W site)", "r²SCAN": 4.65, "PBEsol": 4.66, "RPBE": 4.47, "optB86b-vdW": 4.59}, {"member": "tetragonal W₂N (W site)", "note": "Its own record lists a doubt.", "r²SCAN": 1.42, "PBEsol": 1.43, "RPBE": 1.28, "optB86b-vdW": 1.39}]}, {"quantity": "the migration barrier of the guest and a vacancy as a pair, along the easiest direction, in eV"}, {"quantity": "the activation energy at a fixed concentration of vacancies, in eV"}, {"quantity": "the binding energy of the lowest pair of the guest and a vacancy, positive where they attract, in eV"}]}